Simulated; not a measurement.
{"formula": "LiGaHfCl6", "space_group": "P-31c", "property": "effective masses", "method": {"name": "r²SCAN+rVV10 without spin–orbit coupling or phonons, as the bare bands' conductivity masses, averaged over each edge's carriers at 300 K", "program": "The DFT code and BoltzTraP2 26.3.1", "known_error": "In our tests against HSE06 with spin–orbit coupling, r²SCAN's mean masses were 8% off for the electrons of 12 semiconductors and 13% off for the holes of nine, which were mostly too light."}, "notes": ["A carrier's mass is the harmonic mean over directions.", "The distance to the next band is the least at one k-point, among the states within 0.1 eV of the edge.", "The remaining notes are on the crystal's structure and ground state.", "The gap of a halide in r²SCAN+rVV10 is typically 25 to 35% too narrow, by our tests."], "values": {"electron_mass_mₑ": 1.2, "electron_masses_by_direction_mₑ": {"in the ab plane": 1.4, "along c": 0.91}, "electron_density_of_states_mass_mₑ": 2.5, "effective_density_of_conduction_states_at_300_K_per_cm3": 1e+20, "conduction_bottom_at": "M", "distance_to_the_next_conduction_band_eV": 0.16, "hole_mass_mₑ": 0.8, "hole_masses_by_direction_mₑ": {"in the ab plane": 0.88, "along c": 0.68}, "hole_density_of_states_mass_mₑ": 0.77, "effective_density_of_valence_states_at_300_K_per_cm3": 1.7e+19, "valence_top_at": "Γ", "distance_to_the_next_valence_band_eV": 0.57}, "structure": {"cell": {"a": 6.479, "c": 12.593}, "sites": [["Li", "2c", "1/3", "2/3", 0.25], ["Ga", "2b", 0, 0, 0], ["Hf", "2d", "2/3", "1/3", 0.25], ["Cl", "12i", 0.01, 0.3735, 0.6374]], "relaxed_in": "r²SCAN+rVV10", "starting_structure": "a calculated one from the Alexandria database"}, "ground_state": {"method": "r²SCAN+rVV10", "program": "dft", "energy_above_hull_meV_per_atom": 37, "magnetic_order": "none"}, "run_times": {"this_property": ["r²SCAN+rVV10 single point with band energies, 5 runs (18 atoms, 32 k-points): from 9 s (bands at 24 k-points) to 51 s (bands at 320 k-points) on 16 vCPUs (Intel Xeon), summing to 2.6 min.", "BoltzTraP2, band interpolation and Boltzmann transport (18 atoms, 8 bands, 367 irreducible k-points): 5 s on 4 vCPUs (AMD EPYC).", "Together these used 42 vCPU-minutes."]}}